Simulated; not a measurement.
{"formula": "RbIn2GaI8", "space_group": "P-3", "property": "orbital make-up of the electronic states", "method": {"name": "r²SCAN+rVV10, with Löwdin's projections of the states", "program": "our DFT code", "known_error": "In our tests on 61 crystals, our DFT code and VASP agreed within 0.05 eV on a centre and 1 point on a share nine times in ten, but another choice of orbitals often changes a share by 10 to 60% of itself, and typically moves a centre by 0.1 eV, or by 0.3 for an early metal's d and 0.7 for a metal's p."}, "notes": ["Our DFT code projects the states on free atoms' orbitals, made orthogonal by Löwdin's method, and our own script averages over energy, so counts and shares are approximate.", "A shell's centre is the mean energy of the middle 80% of its filled states, over all its element's atoms, and its marks are the means around their 10% and 90% points. Its count includes its share of the bonds, so a formally empty shell has one too.", "Energies are from the valence-band top, and states are counted down to −17 eV. A shell may have gaps between its marks, so its centre is a mean and needn't be a level. Weight in a distant band can pull a mark far out, and the centre too.", "The shares of the highest filled and the lowest empty state are means over any states that are degenerate with them. Those within 0.3 eV can differ, since a flatter band nearby can outweigh that state.", "The rest of the states lies in shells that aren't named, such as most elements' outer s, or in no orbital, as between the atoms. Most metals' empty p shells aren't projected on, so their neighbours' counts and shares take in part of that weight.", "These states are calculated without spin–orbit coupling, which would split I 5p, In 5p and Rb 4p.", "The remaining notes are on the crystal's structure and ground state.", "The gap of a halide in r²SCAN+rVV10 is typically 25 to 35% too narrow, by our tests."], "values": {"filled_shells": {"Rb 4p": {"electrons_per_atom": 6.0, "centre_eV": -11.14, "lower_mark_eV": -11.2, "upper_mark_eV": -11.1}, "In 5s": {"electrons_per_atom": 1.1, "centre_eV": -6.43, "lower_mark_eV": -12.7, "upper_mark_eV": -4.8}, "In 5p": {"electrons_per_atom": 1.7, "centre_eV": null, "lower_mark_eV": null, "upper_mark_eV": -2.1}, "Ga 4s": {"electrons_per_atom": 1.9, "centre_eV": -3.26, "lower_mark_eV": -5.6, "upper_mark_eV": -0.1}, "Ga 4p": {"electrons_per_atom": 1.1, "centre_eV": null, "lower_mark_eV": null, "upper_mark_eV": -1.6}, "I 5p": {"electrons_per_atom": 5.3, "centre_eV": -1.98, "lower_mark_eV": -3.9, "upper_mark_eV": -1.0}}, "shares_within_0.3_eV_of_the_valence_band_top_percent": {"I 5p": 63, "Ga 4s": 31, "In 5p": 2, "the rest": 2}, "shares_within_0.3_eV_of_the_conduction_band_bottom_percent": {"I 5p": 44, "In 5s": 40, "Ga 4p": 7, "In 5p": 1, "the rest": 8}, "shares_of_the_highest_filled_state_percent": {"I 5p": 65, "Ga 4s": 31, "In 5p": 1, "the rest": 2}, "shares_of_the_lowest_empty_state_percent": {"In 5s": 38, "I 5p": 36, "Ga 4p": 16, "the rest": 10}}, "structure": {"cell": {"a": 7.496, "c": 10.881}, "sites": [["Rb", "1a", 0, 0, 0], ["In", "2d", "1/3", "2/3", 0.2429], ["Ga", "1b", 0, 0, 0.5], ["I", "2d", "1/3", "2/3", 0.9925], ["I", "6g", 0.0213, 0.3469, 0.6811]], "relaxed_in": "r²SCAN+rVV10", "starting_structure": "a calculated one from the Alexandria database"}, "ground_state": {"method": "r²SCAN+rVV10", "program": "our DFT code", "energy_above_hull_meV_per_atom": 58, "magnetic_order": "none"}, "notes_on_the_results": {"notes": ["Part of In 5p lies far down, among the s bands, which pull its lower mark down to −12.2 eV, and can pull its centre too, which comes out at −5.29 eV, so neither is given as a value.", "Part of Ga 4p lies far down, among the s bands, which pull its lower mark down to −12.4 eV, and can pull its centre too, which comes out at −3.96 eV, so neither is given as a value.", "The highest energy at which Rb 4p holds most of the states is −11.12 eV, and the next band begins 5.20 eV above that."]}, "run_times": {"this_property": ["Our DFT code, r²SCAN+rVV10 single point with density of states (12 atoms, 48 k-points, 405-point k-mesh for the density of states): 57 s on 16 vCPUs (Intel Xeon)."]}}